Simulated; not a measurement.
{"formula": "KYCdCl6", "space_group": "P-31c", "property": "relaxed structure and formation energy", "method": {"name": "r²SCAN+rVV10", "program": "dft"}, "notes": ["A learned potential took the relaxation's first steps, and DFT finished it. No distortion of lower symmetry was looked for, except any that an order of spins or orbitals brings, so the crystal may be unstable against one.", "The hull is built from a list of measured and predicted phases of these elements, in the same method. Most of those were relaxed by a learned potential and then loosely by DFT, which in a few left the potential's cell as it was.", "In our tests the cohesive energies of 22 transition metals missed by 0.4 eV per atom on average, and a compound carries its elements' errors in proportion.", "Our list of phases has no other structure of this formula, so none was compared.", "The gap of a halide in r²SCAN+rVV10 is typically 25 to 35% too narrow, by our tests."], "structure": {"cell": {"a": 6.84, "c": 13.135}, "sites": [["K", "2b", 0, 0, 0], ["Y", "2c", "1/3", "2/3", 0.25], ["Cd", "2d", "2/3", "1/3", 0.25], ["Cl", "12i", -0.0011, 0.3687, 0.1354]], "relaxed_in": "r²SCAN+rVV10", "before_relaxation": {"source": "a calculated one from the Alexandria database", "space_group": "P-31c", "cell": {"a": 6.937, "c": 13.841}, "sites": [["K", "2b", 0, 0, 0], ["Y", "2c", "1/3", "2/3", 0.25], ["Cd", "2d", "2/3", "1/3", 0.25], ["Cl", "12i", 0.001, 0.3715, 0.1403]]}}, "values": {"formation_energy_eV_per_atom": -2.197, "energy_above_hull_meV_per_atom": 24, "cohesive_energy_eV_per_atom": 3.8, "band_gap_eV": 4.94, "gap_is_direct": true, "least_direct_gap_eV": 4.94, "density_g_per_cm3": 2.83, "volume_Å3_per_atom": 29.57, "magnetic_order": "none", "dimensions_of_bonding": 3, "is_polar": false, "nearest_neighbours_Å": {"Cd–Cl": 2.63, "Y–Cl": 2.64, "K–Cl": 3.09}, "neighbours": {"K": "6 Cl at 3.09 Å [KCl₆ octahedron]", "Y": "6 Cl at 2.64 Å [YCl₆ octahedron, angles 83 to 96°]", "Cd": "6 Cl at 2.63 Å [CdCl₆ octahedron, angles 83 to 96°]", "Cl": "1 Cd at 2.63 Å, 1 Y at 2.64 Å and 1 K at 3.09 Å"}, "shortest_distances_of_other_pairs_Å": {"Y–Cd": 3.95}, "lowest_mixture_of_other_formulas": [{"formula": "KY2Cl7", "space_group": "P2_1/c", "share_of_atoms": 0.37, "formation_energy_eV_per_atom": -2.654, "structure_is_from": "the Materials Project"}, {"formula": "CdCl2", "space_group": "R-3m", "share_of_atoms": 0.333, "formation_energy_eV_per_atom": -1.429, "structure_is_from": "the Materials Project"}, {"formula": "K2YCl5", "space_group": "Pnma", "share_of_atoms": 0.296, "formation_energy_eV_per_atom": -2.572, "structure_is_from": "the Materials Project"}], "energy_above_that_mixture_meV_per_atom": 24}, "notes_on_the_results": {"notes": ["Through its 6 Cl, Y shares edges with 3 Cd. Through its 6 Cl, Cd shares edges with 3 Y. That count leaves out K.", "The formation energy is relative to bcc K, hcp Y (ferromagnetic in r²SCAN+rVV10, unlike the real metal; the moments lower that metal by about 40 meV per Y atom), hcp Cd and Cl₂ molecules.", "No moments survive from a start with parallel spins.", "The band gap is direct, at Γ."], "on_the_method": {"known_error": "On compounds with a large volume per atom in our tests, it missed measured formation enthalpies by 0.06 eV per atom and volumes by 1.7% on average. Its competing phases and elements may have used any of our builds. Put on one zero, their energies agreed within 0.13 meV per atom in nine of ten, but about one magnetic run in fifty ended in another state."}}, "run_times": {"relaxation_and_ground_state": ["The learned potential PET-MAD, first guess at the structure, which DFT may not use (18 atoms): 13 s on 4 vCPUs (Intel Xeon).", "r²SCAN+rVV10 single point, 2 runs (18 atoms): 24 s (75 k-points) and 29 s (32 k-points, spin-polarised) on 4 vCPUs (AMD EPYC).", "r²SCAN+rVV10 relaxation (18 atoms, 32 k-points, 6 steps): 13 s on 16 vCPUs (AMD EPYC).", "r²SCAN+rVV10 single point with band energies, 2 runs (18 atoms, 32 k-points): 11 s (bands at 16 k-points) and 12 s (bands at 24 k-points) on 16 vCPUs (AMD EPYC).", "Together these used 14 vCPU-minutes."]}}